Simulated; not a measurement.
{"material": "amorphous Fe₆₃B₂₄Nb₁₃", "nominal_atomic_percent": {"B": 24.0, "Fe": 63.0, "Nb": 13.0}, "how_its_cells_were_made": "The learned potential PET-OMat-S 1.0 cooled 4 melts of about 100 atoms (starting temperature 2900 to 3100 K) at 81 to 86 K/ps, with its pressure corrected to DFT's, to 45% of their starting temperature, and then to 300 K in a few ps. VASP, in r²SCAN at one k-point, with collinear spin from a ferromagnetic start, then relaxed each glass's atoms and volume at 0 K. So fast a quench leaves more disorder than a real glass has, and the composition may really crystallise or unmix.", "cell": "Number 3 of 4. One cell's values scatter about the glass's.", "atoms_in_the_cell": {"B": 23, "Fe": 61, "Nb": 13}, "structure": {"method": "A learned potential's quench, relaxed in r²SCAN by VASP.", "cubic_cell_side_angstrom": 10.269, "positions_angstrom": {"B": [[5.03, 8.79, 8.8], [1.99, 6.92, 9.53], [7.19, 0.66, 8.4], [0.26, 10.1, 9.41], [8.95, 1.44, 2.82], [4.46, 4.91, 3.01], [9.04, 4.15, 10.07], [9.58, 8.63, 1.97], [3.59, 7.58, 2.55], [8.78, 5.08, 2.77], [5.19, 3.02, 9.15], [9.46, 3.67, 8.5], [7.08, 9.67, 3.9], [0.18, 4.72, 7.56], [2.47, 2.75, 3.16], [1.29, 7.37, 4.61], [8.37, 1.4, 0.92], [1.47, 0.92, 8.69], [4.64, 1.61, 8.46], [1.03, 0.59, 5.17], [7.72, 2.3, 5.75], [7.84, 1.14, 4.14], [0.22, 6.79, 9.64]], "Fe": [[8.89, 5.83, 8.66], [2.93, 2.46, 9.4], [5.86, 6.73, 9.09], [3.48, 0.06, 8.86], [6.3, 4.02, 5.53], [9.53, 8.3, 8.19], [10.27, 0.18, 7.15], [1.7, 2.75, 5.12], [1.46, 2.5, 1.21], [8.52, 10.19, 9.7], [7.02, 2.3, 2.17], [1.92, 6.44, 1.27], [8.4, 3.32, 3.98], [2.31, 0.9, 6.84], [8.58, 7.74, 0.18], [0.95, 6.59, 7.66], [3.39, 4.42, 4.8], [10.16, 1.97, 9.71], [7.22, 6.22, 6.87], [7.33, 7.94, 5.14], [8.17, 5.69, 4.68], [1.93, 0.27, 0.36], [9.7, 1.91, 5.37], [4.65, 2.9, 3.49], [9.67, 5.81, 1.05], [3.36, 8.31, 4.48], [6.43, 2.28, 7.4], [8.73, 1.89, 7.69], [2.84, 6.62, 5.96], [9.63, 7.37, 5.88], [6.43, 4.47, 8.35], [7.11, 8.72, 8.4], [0.83, 1.47, 3.21], [5.46, 7.83, 6.82], [3.5, 1.38, 1.76], [2.39, 4.65, 7.31], [5.25, 3.35, 0.95], [5.35, 9.44, 5.01], [6.29, 8.34, 0.51], [2.48, 6.13, 3.48], [0.83, 4.36, 2.75], [5.9, 1.57, 5.02], [5.57, 0.63, 2.79], [5.37, 8.62, 2.75], [8.63, 4.11, 6.55], [10.22, 6.8, 3.14], [4.75, 5.44, 6.95], [0.88, 2.72, 7.48], [9.31, 3.22, 1.6], [6.54, 4.61, 3.07], [1.3, 8.95, 5.86], [5.41, 0.08, 7.37], [0.61, 8.44, 0.36], [10.09, 0.34, 1.4], [7.72, 9.92, 1.91], [1.69, 8.89, 8.46], [7.54, 2.65, 9.76], [3.1, 4.15, 1.76], [3.49, 7.26, 8.16], [4.94, 6.27, 1.63], [3.49, 9.16, 6.69]], "Nb": [[5.23, 6.49, 4.5], [1.04, 4.55, 9.77], [5.77, 0.64, 10.23], [3.58, 8.39, 0.37], [0.57, 5.02, 5.32], [7.75, 10.17, 6.23], [1.72, 8.99, 2.71], [7.7, 7.38, 2.69], [9.51, 9.63, 4.09], [3.95, 5.17, 9.62], [3.31, 0.71, 4.39], [4.02, 2.8, 6.67], [7.16, 5.2, 0.66]]}}, "density": {"method": "The volume that VASP's r²SCAN gave after the learned potential's quench.", "known_error": "Against 31 measured amorphous metals it was 3% high on average, and its root-mean-square error in a change was 9%.", "g_per_cm3": 7.46}}